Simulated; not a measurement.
{"subject": "Diffusion of Mg in place of Si, with one Si vacancy, along the coincidence interface of tetragonal MoSi2(110) with Ti-terminated TiN(111)", "series": ["Vacancies, alone or with a guest, diffusing along the coincidence interface of tetragonal MoSi2(110) with Ti-terminated TiN(111), in which the moving element changes", "Diffusion of Mg in place of Si, with one Si vacancy, along interfaces of MoSi2 (C11b), in which the liner or cap changes"], "method": "Plane-wave PAW r²SCAN, at a cutoff of 510 eV, with no spin–orbit coupling, zero-point energy, tunnelling or entropy. The periodic cell has 135 sites and one defect, 9.0 Å from its images. Its size is fixed, as are the atoms at its second interface, 13.6 Å away through the MoSi2 and 9.6 Å on the other side. The perfect crystal's cell has 81 sites, and meshes that are about as dense. The perfect crystal's lowest form was also relaxed in r²SCAN in a cell of 432 sites. That changes its lowest energy by -0.89 eV in r²SCAN, -0.79 eV in PBEsol and -0.77 eV in RPBE, and the segregation energies count from there. The perfect crystal's barriers are still the smaller cell's. A learned potential proposed the defect's forms and the hops between them, some of several atoms at once, from 4.5 Å into the MoSi2, where heights are negative, to 1.0 Å beyond the interface. The guest wasn't tried on the sites of the TiN or inside that, where it may lie lower. An optimiser of ours then relaxed on r²SCAN's forces the forms that might be lowest, and the forms and saddles of the lowest routes, aiming at 0.03 eV/Å, on 6 k-points and with a Gaussian smearing of 0.25 eV. Those runs had no spin. It passed by those of the host's hops that the potential, corrected by the case's DFT results, put about 0.3 eV or more under their route's top. Hops in which atoms pass from site to site in a ring round the cell, or that take an antisite about half its width from the rest of the defect, were left out. Each relaxed hop was traced from end to end, in steps that move no atom by more than about 1 Å, so a short one may have no points but its ends and its top. No frequencies were calculated. Each energy is a single point on 35 k-points, with a search for lower electronic states, extrapolated from a smearing of 0.15 eV. There the program solves a few k-points and interpolates to the rest, and the search's trials take a coarser mesh. The other methods are such single points on r²SCAN's deciding structures, on 35 k-points, scaled to their own volume of MoSi2: PBEsol (480 eV, lengths × 0.9978) and RPBE (480 eV, lengths × 1.0101). Lengths, charges and moments are r²SCAN's. A route is a chain of hops that carries Mg on without end, at least partly along the named direction, and its migration barrier is its highest point over that defect's lowest form. A guest and its vacancy or extra atom travel together, within about half the cell's width, so routes on which they part are left out. Of the host's atoms only Si was sent from site to site, so forms and routes with antisites weren't sought, though any that turned up count. They could raise or lower the barrier. Each migration barrier counts from the lowest state in its own cell, so where the interface binds the mover it can have a higher one than the crystal and still carry more.", "known_errors": "In random cases without a gap, a second search, twice as hard and on another potential, changed the easiest direction's value by 0.03 eV on average (2% of the mean value), and by over 0.1 eV in 4 of 32, and the other direction's by 0.02 eV on average (1% of the mean value), and by over 0.1 eV in 3 of 32. In tests, mostly of metals' grain boundaries, a new search in a cell of about twice the area changed the easiest direction's value by 0.15 eV on average (8% of the mean value), and by over 0.1 eV in 7 of 12, and the other direction's by 0.13 eV on average (6% of the mean value), and by over 0.1 eV in 3 of 11. One ordered boundary or interface at 0 K isn't a real one, which is more disordered and has many routes. In MoSi2 and WSi2 a defect's energy can converge slowly with the cell's size. So a weak binding's sign may differ at a lower coverage. ", "lab_check": "This sort missed its lab check, of activation energies along wires' interfaces. Differences between liners or caps were off by 0.39 eV, or 128% of their measured size. Real liners and caps are often amorphous, and ours are crystals.", "clean_interface": {"method": "r²SCAN", "surface_cells_of_wire_and_partner": [4, 9], "angle_between_their_shortest_lattice_vectors_deg": 0.1, "wire_strain_percent": 0, "partner_principal_strains_percent": [0.9, 0.6], "wire_thickness_A": 13.6, "partner_thickness_A": 9.6, "wire_atoms_in_a_full_layer": 12, "wire_atoms_added_at_the_interface": 0, "wires_outer_layers": [{"atoms": 12, "spacing_from_the_partners_first_layer_A": 2.34}], "pairs_across_the_interface": {"Mo-N": {"shortest_A": 3.6}, "Mo-Ti": {"shortest_A": 2.52, "within_3.77_A": {"pairs_per_nm2": 24.0, "mean_A": 3.26}}, "Si-N": {"shortest_A": 3.49}, "Si-Ti": {"shortest_A": 2.47, "within_3.25_A": {"pairs_per_nm2": 19.8, "mean_A": 2.66}}}, "work_of_separation_J_m2": 4.33, "work_of_parting_one_layer_within_the_wire_J_m2": 3.93, "found_by": "learned potentials' searches over translations and the number of the wire's formula units, with the lowest forms relaxed in r²SCAN. The orientation and termination were chosen, and the interface was kept sharp."}, "in_the_perfect_crystal": [{"defect": "Mg in place of Si, with one Si vacancy", "searched": {"PET-MAD": {"starts": 42, "forms": 11, "paths": 20}, "r²SCAN": {"forms": 2, "paths": 2, "further_tops_looked_at": 1}}, "forms": [{"form": "A", "Mg": {"neighbours_A": {"Si": [2.58, 2.58, 2.69, 2.77, 2.91, 2.91], "Mo": [2.62, 2.65, 2.76, 2.76, 2.95]}, "next_atom_beyond_those_A": 3.36, "Voronoi_volume_A3": 15.8, "from_the_nearest_Si_site_A": 0.3, "Bader_charge_e": 1.58}, "emptiest_Si_site_before_it_was_emptied": {"neighbours_A": {"Si": [2.58, 2.63, 2.63, 2.63, 2.63, 3.2, 3.2, 3.2, 3.2], "Mo": [2.6, 2.6, 2.6, 2.6, 2.62]}, "next_atom_beyond_those_A": 4.11, "Voronoi_volume_A3": 13.4}, "nearest_atom_to_that_site_now_A": 2.32, "Mg_to_that_A": 2.32, "over_the_lowest_form_eV": {"r²SCAN": 0.0}}, {"form": "B", "Mg": {"neighbours_A": {"Si": [2.58, 2.61, 2.61, 2.64, 2.64, 3.16, 3.16, 3.26], "Mo": [2.67, 2.7, 2.7, 2.73, 2.73]}, "next_atom_beyond_those_A": 4.02, "Voronoi_volume_A3": 14.2, "from_the_nearest_Si_site_A": 0.06, "Bader_charge_e": 1.58}, "emptiest_Si_site_before_it_was_emptied": {"neighbours_A": {"Si": [2.58, 2.63, 2.63, 2.63, 2.63, 3.2, 3.2, 3.2, 3.2], "Mo": [2.6, 2.6, 2.6, 2.6, 2.62]}, "next_atom_beyond_those_A": 4.11, "Voronoi_volume_A3": 13.4}, "nearest_atom_to_that_site_now_A": 2.47, "Mg_to_that_A": 3.16, "over_the_lowest_form_eV": {"r²SCAN": 0.47}}], "main_hops": [{"hop": 1, "between_forms": ["A", "A"], "atoms_that_move_A": [["Mg", 2.02]], "Mg_at_the_top": {"neighbours_A": {"Mo": [2.49, 2.49], "Si": [2.6, 2.6, 2.6, 2.6]}, "next_atom_beyond_those_A": 3.23, "Voronoi_volume_A3": 17.0, "Bader_charge_e": 1.58}, "top_over_its_two_ends_eV": {"r²SCAN": [0.35, 0.35]}, "top_over_the_lowest_form_eV": {"r²SCAN": 0.35}}, {"hop": 2, "between_forms": ["A", "B"], "atoms_that_move_A": [["Si", 2.48]], "Si_at_the_top": {"neighbours_A": {"Mo": [2.37, 2.43, 2.9], "Si": [2.49, 2.59, 2.76], "Mg": [2.63]}, "next_atom_beyond_those_A": 3.11, "Voronoi_volume_A3": 16.4, "Bader_charge_e": -0.12}, "top_over_its_two_ends_eV": {"r²SCAN": [0.86, 0.39]}, "top_over_the_lowest_form_eV": {"r²SCAN": 0.86}}], "lowest_route_in_any_direction": {"hops_in_a_repeat": 10, "repeat_A": 4.53, "highest_hop": 2}}], "at_the_interface": [{"defect": "Mg in place of Si, with one Si vacancy", "searched": {"PET-MAD": {"starts": 178, "forms": 140, "paths": 275}, "r²SCAN": {"forms": 32, "paths": 13, "further_tops_looked_at": 28}}, "forms": [{"form": "A", "Mg": {"height_A": -3.19, "neighbours_A": {"Si": [2.58, 2.58, 2.66, 2.73, 2.86, 2.86, 3.3, 3.3], "Mo": [2.65, 2.66, 2.73, 2.73, 2.9]}, "next_atom_beyond_those_A": 3.99, "Voronoi_volume_A3": 15.2, "from_the_nearest_Si_site_A": 0.32, "Bader_charge_e": 1.58}, "emptiest_Si_site_before_it_was_emptied": {"height_A": -1.41, "neighbours_A": {"Mo": [2.44, 2.6, 2.64, 2.64], "Si": [2.45, 2.56, 2.56, 2.57, 3.03, 3.03], "Ti": [2.47]}, "next_atom_beyond_those_A": 3.97, "Voronoi_volume_A3": 12.9}, "nearest_atom_to_that_site_now_A": 2.13, "Mg_to_that_A": 2.13, "over_the_lowest_form_eV": {"r²SCAN": 0.0}}, {"form": "B", "Mg": {"height_A": -1.15, "neighbours_A": {"Si": [2.58, 2.68, 2.75, 2.92, 3.32], "Mo": [2.61, 2.63, 2.75, 2.98], "Ti": [2.8, 2.81, 3.22]}, "next_atom_beyond_those_A": 3.67, "Voronoi_volume_A3": 16.3, "from_the_nearest_Si_site_A": 0.2, "Bader_charge_e": 1.53}, "emptiest_Si_site_before_it_was_emptied": {"height_A": -1.41, "neighbours_A": {"Mo": [2.44, 2.6, 2.64, 2.64], "Si": [2.45, 2.56, 2.56, 2.57, 3.03, 3.03], "Ti": [2.47]}, "next_atom_beyond_those_A": 3.97, "Voronoi_volume_A3": 12.9}, "nearest_atom_to_that_site_now_A": 2.28, "Mg_to_that_A": 2.36, "over_the_lowest_form_eV": {"r²SCAN": 0.05}}, {"form": "C", "Mg": {"height_A": -1.15, "neighbours_A": {"Si": [2.59, 2.67, 2.74, 2.96, 3.26], "Mo": [2.63, 2.64, 2.73, 2.92], "Ti": [2.8, 2.81, 3.24]}, "next_atom_beyond_those_A": 3.48, "Voronoi_volume_A3": 16.3, "from_the_nearest_Si_site_A": 0.18, "Bader_charge_e": 1.52}, "emptiest_Si_site_before_it_was_emptied": {"height_A": -1.39, "neighbours_A": {"Mo": [2.46, 2.58, 2.62, 2.62], "Si": [2.46, 2.59, 2.59, 2.6, 3.04, 3.04], "Ti": [2.47]}, "next_atom_beyond_those_A": 3.96, "Voronoi_volume_A3": 13.1}, "nearest_atom_to_that_site_now_A": 2.29, "Mg_to_that_A": 2.42, "over_the_lowest_form_eV": {"r²SCAN": 0.06}}, {"form": "D", "Mg": {"height_A": -3.37, "neighbours_A": {"Si": [2.59, 2.62, 2.66, 2.68, 2.68, 3.18, 3.18, 3.26, 3.26], "Mo": [2.63, 2.68, 2.69, 2.72, 2.74]}, "next_atom_beyond_those_A": 4.06, "Voronoi_volume_A3": 14.2, "from_the_nearest_Si_site_A": 0.06, "Bader_charge_e": 1.58}, "emptiest_Si_site_before_it_was_emptied": {"height_A": -3.48, "neighbours_A": {"Si": [2.45, 2.55, 2.59, 2.63, 2.63], "Mo": [2.56, 2.6, 2.6, 2.6, 2.65]}, "next_atom_beyond_those_A": 3.16, "Voronoi_volume_A3": 13.0}, "nearest_atom_to_that_site_now_A": 2.01, "Mg_to_that_A": 4.53, "over_the_lowest_form_eV": {"r²SCAN": 1.27}}, {"form": "E", "Mg": {"height_A": -3.39, "neighbours_A": {"Si": [2.59, 2.62, 2.66, 2.73, 2.97, 3.09, 3.32, 3.37], "Mo": [2.63, 2.63, 2.75, 2.76, 2.89]}, "next_atom_beyond_those_A": 3.91, "Voronoi_volume_A3": 15.9, "from_the_nearest_Si_site_A": 0.24, "Bader_charge_e": 1.58}, "emptiest_Si_site_before_it_was_emptied": {"height_A": -3.41, "neighbours_A": {"Mo": [2.56, 2.6, 2.61, 2.62, 2.62], "Si": [2.6, 2.62, 2.63, 2.63, 2.69, 3.03, 3.22, 3.22, 3.24]}, "next_atom_beyond_those_A": 4.01, "Voronoi_volume_A3": 13.4}, "nearest_atom_to_that_site_now_A": 2.38, "Mg_to_that_A": 2.38, "over_the_lowest_form_eV": {"r²SCAN": 1.35}}, {"form": "F", "Mg": {"height_A": -3.41, "neighbours_A": {"Si": [2.57, 2.64, 2.7, 2.76, 2.94, 2.98, 3.13, 3.33], "Mo": [2.62, 2.63, 2.71, 2.77, 2.93]}, "next_atom_beyond_those_A": 3.97, "Voronoi_volume_A3": 15.7, "from_the_nearest_Si_site_A": 0.24, "Bader_charge_e": 1.58}, "emptiest_Si_site_before_it_was_emptied": {"height_A": -3.37, "neighbours_A": {"Mo": [2.58, 2.6, 2.6, 2.6, 2.65], "Si": [2.58, 2.62, 2.62, 2.64, 2.68, 3.24, 3.24, 3.29, 3.29]}, "next_atom_beyond_those_A": 4.08, "Voronoi_volume_A3": 13.5}, "nearest_atom_to_that_site_now_A": 2.37, "Mg_to_that_A": 2.37, "over_the_lowest_form_eV": {"r²SCAN": 1.46}}], "main_hops": [{"hop": 1, "between_forms": ["E", "F"], "atoms_that_move_A": [["Mg", 2.14]], "Mg_at_the_top": {"height_A": -3.38, "neighbours_A": {"Mo": [2.46, 2.46], "Si": [2.6, 2.62, 2.65, 2.67]}, "next_atom_beyond_those_A": 3.13, "Voronoi_volume_A3": 17.1, "Bader_charge_e": 1.58}, "top_over_its_two_ends_eV": {"r²SCAN": [0.52, 0.41]}, "top_over_the_lowest_form_eV": {"r²SCAN": 1.87}}, {"hop": 2, "between_forms": ["one that isn't listed", "F"], "atoms_that_move_A": [["Si", 2.47]], "Si_at_the_top": {"height_A": -2.29, "neighbours_A": {"Mo": [2.4, 2.41, 2.97, 2.99], "Si": [2.44, 2.52, 2.86], "Mg": [2.76]}, "next_atom_beyond_those_A": 3.32, "Voronoi_volume_A3": 16.9, "Bader_charge_e": -0.14}, "top_over_the_lowest_form_eV": {"r²SCAN": 1.99}}, {"hop": 3, "between_forms": ["D", "E"], "atoms_that_move_A": [["Si", 2.58]], "Si_at_the_top": {"height_A": -3.69, "neighbours_A": {"Mo": [2.37, 2.4], "Si": [2.43, 2.44, 2.51]}, "next_atom_beyond_those_A": 2.82, "Voronoi_volume_A3": 15.9, "Bader_charge_e": 0.01}, "top_over_its_two_ends_eV": {"r²SCAN": [0.81, 0.74]}, "top_over_the_lowest_form_eV": {"r²SCAN": 2.09}}], "lowest_route_along_[-111]": {"hops_in_a_repeat": 24, "repeat_A": {"[-111]": 4.54, "the normal to [-111]": 7.84}, "highest_hop": 3, "migration_barrier_eV": {"r²SCAN": 2.09, "PBEsol": 2.09, "RPBE": 1.95}}, "lowest_route_along_the_normal_to_[-111]": {"hops_in_a_repeat": 24, "repeat_A": {"[-111]": 4.54, "the normal to [-111]": 7.84}, "highest_hop": 3, "migration_barrier_eV": {"r²SCAN": 2.09, "PBEsol": 2.09, "RPBE": 1.95}}}], "result": {"along [-111]": {"migration_barrier_eV": {"r²SCAN": 2.09, "PBEsol": 2.09, "RPBE": 1.95}}, "along the normal to [-111]": {"migration_barrier_eV": {"r²SCAN": 2.09, "PBEsol": 2.09, "RPBE": 1.95}}, "segregation_energy_eV_negative_if_bound": {"r²SCAN": -0.67, "PBEsol": -0.58, "RPBE": -0.55}, "easiest_top_over_the_lowest_state_in_the_perfect_crystal_eV": {"r²SCAN": 1.42, "PBEsol": 1.51, "RPBE": 1.4}, "easiest_direction_less_the_perfect_crystal_eV": {"r²SCAN": 1.23, "PBEsol": 1.25, "RPBE": 1.17}, "with_the_segregation_energy_counted": {"about": "That difference plus the segregation energy is the change in the activation energy of the flux that this defect carries, while it's dilute and in equilibrium with the perfect crystal. A strongly bound one soon fills its sites, and then gains less. Another defect may carry more."}, "log10_rates": {"about": "The common logarithm of (kT/h) exp(−E/kT), per second, with that migration barrier as E. The prefactor is assumed, and entropies and correlation are left out, so it may be off by a few powers of ten. It's for a defect that is already there.", "at_100_C": {"easiest direction": {"r²SCAN": -15.3, "PBEsol": -15.3, "RPBE": -13.4, "spread": 1.9}}, "at_400_C": {"easiest direction": {"r²SCAN": -2.5, "PBEsol": -2.5, "RPBE": -1.5, "spread": 1.0}}}}, "structures": {"of": "Mg in place of Si, with one Si vacancy, at the interface, relaxed in r²SCAN", "cell_A": [[9.0347, 0.0, 0.0], [4.4959, 7.8367, 0.0], [1.122, 0.6498, 23.1592]], "interface_at_z_A": 11.58, "symbols": "Mo Mo Mo Mo N N N N N N N N N Ti Ti Ti Ti Ti Ti Ti Ti Ti Si Si Si Si Si Si Si Si Mo Mo Mo Mo Mo Mo Mo Mo Mo Mo Mo Mo Mo Mo Mo Mo Mo Mo Mo Mo Ti Ti Ti Ti Ti Ti Ti Ti Ti N N N N N N N N N Ti Ti Ti Ti Ti Ti Ti Ti Ti N N N N N N N N N Ti Ti Ti Ti Ti Ti Ti Ti Ti Si Si Si Si Si Si Si Si Si Si Si Si Si Si Si Si Si Si Si Si Si Si Si Si Si Si Si Si Si Si Si Si Si Si Si Si Si Si Mg", "lowest_form_A": [[6.08, 7.78, 22.3], [10.6, 7.78, 22.23], [3.84, 3.87, 22.32], [8.34, 3.87, 22.3], [10.6, 6.02, 18.74], [7.62, 0.83, 18.73], [9.1, 3.43, 18.81], [4.58, 6.04, 18.8], [1.58, 0.82, 18.81], [3.08, 3.43, 18.8], [7.6, 6.05, 18.8], [4.58, 0.82, 18.74], [6.09, 3.43, 18.8], [9.11, 5.2, 19.95], [10.59, 7.78, 19.71], [7.58, 2.53, 19.94], [12.1, 5.19, 19.9], [13.57, 7.78, 19.94], [10.6, 2.55, 20.03], [6.1, 5.18, 20.01], [7.62, 7.78, 19.95], [4.6, 2.54, 19.9], [3.79, 1.31, 22.15], [10.63, 2.57, 22.5], [8.43, 1.29, 22.16], [6.06, 2.59, 22.18], [6.07, 5.16, 22.48], [12.87, 6.44, 22.18], [10.64, 5.1, 22.15], [8.3, 6.46, 22.19], [6.11, 5.19, 1.38], [10.61, 5.18, 1.34], [3.85, 1.25, 1.34], [8.35, 1.25, 1.38], [7.24, 3.22, 3.62], [2.72, 3.22, 3.64], [9.48, 7.14, 3.6], [4.97, 7.14, 3.62], [8.35, 1.25, 5.86], [3.87, 1.25, 5.88], [10.62, 5.2, 5.88], [6.12, 5.19, 5.89], [4.97, 7.08, 8.22], [9.47, 7.13, 8.12], [2.83, 3.28, 8.12], [7.19, 3.26, 8.22], [6.12, 5.19, 10.48], [10.6, 5.26, 10.4], [3.91, 1.2, 10.4], [8.19, 1.16, 10.51], [4.58, 2.58, 12.71], [6.08, 5.17, 12.98], [7.55, 7.76, 12.68], [7.58, 2.57, 12.76], [9.06, 5.15, 12.68], [10.58, 7.77, 12.69], [10.6, 2.55, 12.53], [12.12, 5.15, 12.71], [13.61, 7.76, 12.76], [6.08, 1.69, 13.86], [7.6, 4.3, 13.94], [9.07, 6.9, 13.83], [9.11, 1.69, 13.86], [10.59, 4.28, 13.84], [12.1, 6.9, 13.86], [3.06, 1.69, 13.84], [4.56, 4.29, 13.93], [6.08, 6.92, 13.94], [4.59, 0.81, 15.03], [6.07, 3.38, 15.13], [7.62, 6.06, 15.12], [7.58, 0.8, 15.05], [9.1, 3.42, 15.07], [10.59, 6.04, 15.03], [1.58, 0.82, 15.07], [3.06, 3.42, 15.05], [4.53, 6.05, 15.13], [10.58, 7.78, 16.29], [7.61, 2.56, 16.33], [9.1, 5.15, 16.33], [13.62, 7.8, 16.33], [10.6, 2.55, 16.32], [12.09, 5.15, 16.33], [7.57, 7.8, 16.33], [4.56, 2.55, 16.33], [6.08, 5.17, 16.37], [9.07, 6.9, 17.53], [6.1, 1.7, 17.54], [7.59, 4.3, 17.63], [12.12, 6.91, 17.54], [9.1, 1.68, 17.58], [10.61, 4.3, 17.57], [6.08, 6.91, 17.63], [3.09, 1.68, 17.57], [4.59, 4.3, 17.62], [8.36, 6.49, 1.32], [6.09, 7.79, 1.36], [3.84, 6.49, 1.37], [10.6, 7.78, 1.31], [6.11, 2.56, 1.37], [3.82, 3.86, 1.42], [1.61, 2.58, 1.43], [8.36, 3.87, 1.36], [9.5, 4.54, 3.65], [7.22, 5.83, 3.65], [4.99, 4.54, 3.67], [11.73, 5.83, 3.63], [7.25, 0.61, 3.66], [4.97, 1.9, 3.63], [2.74, 0.61, 3.65], [9.49, 1.91, 3.66], [10.64, 2.58, 5.95], [8.37, 3.85, 5.97], [6.13, 2.58, 5.93], [3.86, 3.88, 5.93], [12.9, 6.49, 5.93], [10.6, 7.79, 5.89], [8.36, 6.49, 5.89], [6.07, 7.81, 5.97], [2.76, 0.64, 8.19], [7.3, 0.64, 8.14], [4.99, 1.92, 8.18], [4.98, 4.53, 8.26], [11.75, 5.84, 8.18], [9.54, 4.54, 8.19], [7.22, 5.83, 8.23], [8.34, 6.48, 10.44], [6.01, 8.09, 10.47], [12.89, 6.46, 10.48], [10.59, 7.78, 10.19], [6.1, 2.6, 10.48], [3.6, 3.73, 10.51], [8.58, 3.65, 10.47], [9.59, 1.96, 8.39]], "top_of_the_easiest_route_A": [[6.08, 7.78, 22.3], [10.6, 7.78, 22.23], [3.84, 3.87, 22.32], [8.34, 3.87, 22.3], [10.6, 6.02, 18.74], [7.62, 0.83, 18.73], [9.1, 3.43, 18.81], [4.58, 6.04, 18.8], [1.58, 0.82, 18.81], [3.08, 3.43, 18.8], [7.6, 6.05, 18.8], [4.58, 0.82, 18.74], [6.09, 3.43, 18.8], [9.11, 5.2, 19.95], [10.59, 7.78, 19.71], [7.58, 2.53, 19.94], [12.1, 5.19, 19.9], [13.57, 7.78, 19.94], [10.6, 2.55, 20.03], [6.1, 5.18, 20.01], [7.62, 7.78, 19.95], [4.6, 2.54, 19.9], [3.79, 1.31, 22.15], [10.63, 2.57, 22.5], [8.43, 1.29, 22.16], [6.06, 2.59, 22.18], [6.07, 5.16, 22.48], [12.87, 6.44, 22.18], [10.64, 5.1, 22.15], [8.3, 6.46, 22.19], [6.11, 5.18, 1.37], [10.61, 5.18, 1.33], [3.85, 1.25, 1.33], [8.35, 1.24, 1.38], [7.23, 3.21, 3.61], [2.71, 3.21, 3.62], [9.48, 7.13, 3.6], [4.96, 7.13, 3.61], [8.38, 1.25, 5.86], [3.84, 1.26, 5.86], [10.62, 5.17, 5.84], [6.08, 5.15, 5.83], [4.82, 7.1, 8.2], [9.6, 7.11, 8.12], [2.77, 3.31, 8.15], [7.18, 3.19, 8.21], [6.07, 5.18, 10.56], [10.61, 5.18, 10.42], [3.85, 1.26, 10.42], [8.33, 1.25, 10.45], [4.59, 2.58, 12.71], [6.08, 5.17, 13.0], [7.56, 7.76, 12.7], [7.59, 2.57, 12.75], [9.06, 5.17, 12.69], [10.58, 7.78, 12.66], [10.61, 2.58, 12.62], [12.14, 5.17, 12.72], [13.62, 7.78, 12.74], [6.09, 1.69, 13.86], [7.61, 4.3, 13.95], [9.08, 6.91, 13.85], [9.11, 1.7, 13.87], [10.6, 4.3, 13.86], [12.1, 6.91, 13.86], [3.07, 1.69, 13.86], [4.56, 4.29, 13.95], [6.08, 6.93, 13.95], [4.59, 0.82, 15.03], [6.08, 3.4, 15.13], [7.62, 6.06, 15.13], [7.59, 0.81, 15.05], [9.1, 3.43, 15.08], [10.6, 6.05, 15.03], [1.58, 0.82, 15.08], [3.08, 3.43, 15.07], [4.54, 6.06, 15.13], [10.59, 7.78, 16.29], [7.62, 2.56, 16.34], [9.1, 5.16, 16.33], [13.62, 7.8, 16.34], [10.61, 2.56, 16.33], [12.1, 5.16, 16.33], [7.57, 7.8, 16.33], [4.57, 2.56, 16.33], [6.09, 5.17, 16.37], [9.07, 6.9, 17.54], [6.1, 1.71, 17.54], [7.59, 4.3, 17.63], [12.12, 6.91, 17.54], [9.1, 1.68, 17.59], [10.61, 4.3, 17.57], [6.08, 6.91, 17.63], [3.09, 1.69, 17.57], [4.59, 4.3, 17.62], [8.36, 6.48, 1.31], [6.09, 7.78, 1.36], [3.83, 6.48, 1.36], [10.6, 7.78, 1.31], [6.1, 2.56, 1.37], [3.82, 3.85, 1.42], [1.6, 2.57, 1.43], [8.35, 3.87, 1.36], [9.48, 4.53, 3.64], [7.23, 5.82, 3.65], [4.98, 4.52, 3.65], [11.72, 5.82, 3.62], [7.25, 0.6, 3.66], [4.96, 1.89, 3.66], [2.73, 0.6, 3.64], [9.48, 1.9, 3.64], [10.6, 2.63, 5.87], [8.33, 3.86, 5.99], [6.12, 2.56, 5.93], [3.85, 3.86, 5.9], [12.87, 6.47, 5.91], [10.6, 7.8, 5.9], [8.39, 6.5, 5.91], [6.11, 7.68, 5.92], [1.54, 1.27, 7.89], [7.29, 0.68, 8.12], [4.93, 1.86, 8.17], [5.03, 4.51, 8.24], [11.71, 5.85, 8.17], [9.48, 4.51, 8.17], [8.39, 6.54, 10.45], [6.06, 7.84, 10.41], [12.84, 6.51, 10.49], [10.63, 7.81, 10.18], [6.1, 2.54, 10.47], [3.76, 3.83, 10.49], [10.53, 2.53, 10.07], [8.37, 3.82, 10.44], [7.2, 6.05, 8.2]]}, "run_times": ["search for forms and paths on the learned potential PET-MAD (134 atoms): 1,199 s on 16 vCPUs (AMD EPYC).", "r²SCAN relaxations of forms, paths and saddles in the DFT code, 18 runs (134 atoms): 10 to 162 s each on one H100.", "force constants on the learned potential PET-MAD, from which DFT's optimiser starts, 12 runs (134 atoms): 35 to 314 s each on 8 vCPUs (AMD EPYC, Intel Xeon).", "search for forms and paths on the learned potential PET-MAD, 16 runs (80 to 134 atoms): 2 to 342 s each on 8 vCPUs (AMD EPYC, Intel Xeon).", "r²SCAN single point, with a search for lower electronic states, in the DFT code, 11 runs (134 to 432 atoms): 38 to 93 s each on one H100.", "PBEsol stresses of the perfect crystal, for its lattice, in the DFT code (3 atoms): 20 s on 16 vCPUs (AMD EPYC).", "PBEsol single point, with a search for lower electronic states, in the DFT code, 5 runs (134 to 432 atoms): 20 to 35 s each on one H100.", "RPBE stresses of the perfect crystal, for its lattice, in the DFT code (3 atoms): 19 s on 16 vCPUs (AMD EPYC).", "RPBE single point, with a search for lower electronic states, in the DFT code, 5 runs (134 to 432 atoms): 21 to 32 s each on one H100.", "r²SCAN single point, with a search for lower electronic states, in the DFT code (135 atoms): 41 s on one H200.", "PBEsol single point, with a search for lower electronic states, in the DFT code (135 atoms): 19 s on one H200.", "RPBE single point, with a search for lower electronic states, in the DFT code (135 atoms): 23 s on one H200.", "r²SCAN relaxations of forms, paths and saddles in the DFT code, 3 runs (80 atoms): 272 to 397 s each on 8 vCPUs (AMD EPYC 9755).", "r²SCAN single point, with a search for lower electronic states, in the DFT code, 7 runs (80 to 81 atoms): 231 to 692 s each on 8 vCPUs (AMD EPYC, AMD EPYC 9755).", "PBEsol single point, with a search for lower electronic states, in the DFT code, 5 runs (80 to 81 atoms): 78 to 220 s each on 8 vCPUs (AMD EPYC, AMD EPYC 9755).", "RPBE single point, with a search for lower electronic states, in the DFT code, 5 runs (80 to 81 atoms): 99 to 235 s each on 8 vCPUs (AMD EPYC, AMD EPYC 9755).", "r²SCAN relaxation (80 atoms): 69 s on 8 vCPUs (AMD EPYC 9755).", "rev-vdW-DF2 stresses of the perfect crystal, for its lattice, in the DFT code (3 atoms): 36 s on 16 vCPUs (Intel Xeon).", "rev-vdW-DF2 single point, with a search for lower electronic states, in the DFT code, 2 runs (80 to 81 atoms): 112 to 166 s each on 8 vCPUs (AMD EPYC, AMD EPYC 9755).", "r²SCAN relaxation (431 atoms): 25 s on one H100.", "rev-vdW-DF2 single point, with a search for lower electronic states, in the DFT code, 2 runs (431 to 432 atoms): 24 to 34 s each on one H100."]}